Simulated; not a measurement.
{"formula": "FrV2S4", "space_group": "Pnnm", "property": "electric field gradients and quadrupole couplings", "method": {"name": "r²SCAN", "program": "dft", "known_error": "In our tests on 74 crystals, none a known magnet or with a U, 83 quadrupole couplings lay typically 10% from the measured ones, but small ones can be far off, and in four salts with nearly degenerate d orbitals Fe's Mössbauer splittings were mostly 1.6 to 3 times too large."}, "notes": ["The gradients are for atoms at rest. Vzz is the tensor's principal value of largest size. A coupling is the size of eQVzz/h, for the isotope's tabulated quadrupole moment Q (Stone, IAEA, INDC(NDS)-0833, 2021). A site's number counts its element's sites in the structure's order.", "We haven't compared a gradient at Fr with measurement, so the known error doesn't cover it.", "The values leave out spin–orbit coupling.", "The remaining notes are on the crystal's structure and ground state.", "Nearly all the compounds of Fr from which the hull is built are copies of like elements' compounds, so a missing competing phase is likelier than usual.", "r²SCAN can choose the wrong magnetic order, or give one to a crystal that really has none."], "caution": "The crystal's structure or ground state is in some doubt; see the notes after the results.", "values": {"sites": {"Fr": {"Vzz_1e21_V_per_m2": -36.8, "asymmetry": 0.01}, "V": {"Vzz_1e21_V_per_m2": 5.82, "asymmetry": 0.7, "isotope": "51V", "quadrupole_coupling_size_MHz": 7.32, "highest_NQR_line_MHz": 1.49}, "S1": {"Vzz_1e21_V_per_m2": -4.6, "asymmetry": 0.17, "isotope": "33S", "quadrupole_coupling_size_MHz": 7.73, "highest_NQR_line_MHz": 3.88}, "S2": {"Vzz_1e21_V_per_m2": -4.56, "asymmetry": 0.15, "isotope": "33S", "quadrupole_coupling_size_MHz": 7.65, "highest_NQR_line_MHz": 3.84}}}, "structure": {"cell": {"a": 5.564, "b": 17.543, "c": 3.404}, "sites": [["Fr", "2a", 0, 0, 0], ["V", "4g", 0.0395, 0.2501, 0], ["S", "4g", 0.3742, 0.3315, 0], ["S", "4g", 0.3761, 0.1666, 0]], "relaxed_in": "r²SCAN", "starting_structure": "a guess, made by putting other elements into another crystal's structure, with its cell estimated from like compounds, by learned potentials and a fit to DFT's volumes"}, "ground_state": {"method": "r²SCAN", "program": "dft", "energy_above_hull_meV_per_atom": 94, "magnetic_order": "antiferromagnetic"}, "notes_on_the_results": {"notes": ["By Löwdin's projections, V's d orbitals hold 3.76 electrons, and dxy + dx²−y² − (dxz + dyz)/2 − dz² is +0.27, with z along the axis of Vzz. These counts move charge from anions to cations, so they compare only between sites with like neighbours, and to about 0.03 electron. A positive imbalance makes Vzz more positive, but uneven p orbitals, which aren't counted, often outweigh it.", "The gradients are those of the magnetic state, whose order, uneven filling of the orbitals or slight distortion can give a site a gradient or an asymmetry that the structure's symmetry forbids. Where it makes a site's atoms differ, the largest is given. Vzz runs from −5.44 to +5.82 at V, from −4.60 to −3.49 at S1 and from −4.56 to −3.36 at S2. An NQR line leaves out the hyperfine field of that order, which would split it.", "The remaining notes are on the crystal's structure and ground state.", "Another structure of this formula, one built by analogy with a form of NaV₂S₄, in space group Pm, lies 34 meV per atom below the crystal.", "In its magnetic order, a distortion shifts atoms by up to 0.01 Å, which is averaged out in the structure that is given.", "Calculated moments can open a gap as narrow as this crystal's in one that is really a metal, as r²SCAN's do in TaSe₂, though a real gap may also be wider."]}, "run_times": {"this_property": ["r²SCAN single point with electric field gradients (28 atoms, 144 k-points, spin-polarised): 5.9 min on 16 vCPUs (Intel Xeon).", "r²SCAN single point (28 atoms, 144 k-points, spin-polarised): 2.5 min on 16 vCPUs (AMD EPYC).", "Together these used 2.2 vCPU-hours."]}}